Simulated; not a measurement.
{"formula": "AgI3O8", "space_group": "Pnc2", "property": "point defect", "of": {"defect": "interstitial H"}, "method": {"name": "r²SCAN supercell at one k-point, searched from several starting structures in PBEsol, corrected for its size, and set against HSE06's band edges", "program": "VASP 6.6.1, with our DFT code for the band edges and the permittivity, and pydefect 0.10.1 for the correction"}, "notes": ["Charges from +1 to −1 were calculated, in a supercell of 96 atoms whose images lie 11.6 Å apart. There, at one mean-value k-point, away from Γ, VASP relaxed twelve defect structures with PBEsol, and then, with r²SCAN, the best at each charge that the defect held. A relaxation stops, often at its first step in the second functional, once it is predicted to gain under 4 meV more in the first or 8 meV in the second, and that gain is counted. One that runs out of steps may have up to 50 meV left. The size correction (after Kumagai and Oba) uses a static permittivity of 8 to 22 by axis.", "Only its likeliest places were calculated, so a lower one may have been missed. Only the nearest neighbours are listed, so longer bonds may be left out. HSE06 often makes so wide a gap too narrow, by a few tenths of an eV or, in the widest, by over 2 eV, so levels may lie further from one edge or both than is given, and one just inside the true gap may be missed. The edges' error also passes into the formation energies of charged states, and of those with a shallow or localised carrier.", "The remaining notes are on the crystal's structure and ground state.", "r²SCAN puts Cu's and Ag's filled d levels too high, so such a compound's gap is typically 0.8 to 1.5 eV too narrow, and can close.", "With spin–orbit coupling a gap in r²SCAN is usually too narrow, so it needn't be nearer the real one than the gap without."], "caution": "Some of these results are doubtful; see the notes after them.", "values": {"host_band_gap_eV": 3.73, "stable_charges": [1, -1], "transition_levels": [{"charges": "+1/-1", "above_valence_band_eV": 2.02, "below_conduction_band_eV": 1.71}], "formation_energy_with_fermi_level_at_valence_band_top_eV": {"+1": -0.6, "0": 2.02, "-1": 3.44}, "formation_energy_with_fermi_level_in_mid_gap_eV": 1.26, "growth_for_these_energies": {"chemical_potentials_from_elements_at_0_K_eV": {"H": -1.57}, "in_equilibrium_with": ["solid AgIO₃ from the Materials Project", "solid H₂O from the Materials Project"]}}, "structure": {"cell": {"a": 8.19, "b": 8.168, "c": 11.74}, "sites": [["Ag", "2a", 0, 0, 0], ["Ag", "2b", 0.5, 0, 0.028], ["I", "2a", 0, 0, 0.5731], ["I", "2b", 0.5, 0, 0.4507], ["I", "4c", 0.2542, 0.2192, 0.8221], ["I", "4c", 0.2717, 0.7445, 0.705], ["O", "4c", 0.0526, 0.1655, 0.67], ["O", "4c", 0.079, 0.2454, 0.4124], ["O", "4c", 0.2348, 0.5689, 0.6152], ["O", "4c", 0.2336, 0.5903, 0.0877], ["O", "4c", 0.2755, 0.0031, 0.8461], ["O", "4c", 0.3331, 0.5445, 0.8531], ["O", "4c", 0.4188, 0.2387, 0.4379], ["O", "4c", 0.4876, 0.7382, 0.1822]], "relaxed_in": "r²SCAN", "starting_structure": "a measured one from the Crystallography Open Database"}, "ground_state": {"method": "r²SCAN", "program": "our DFT code", "energy_above_hull_meV_per_atom": 0, "magnetic_order": "none"}, "notes_on_the_results": {"notes": ["Aligned by the mean electrostatic potential, HSE06's valence-band top lies 0.85 eV below r²SCAN's, and its conduction-band bottom 0.33 eV above r²SCAN's, whose gap is 2.55 eV with the supercell's settings. These values leave out spin–orbit coupling, which narrows the ground state's gap by 0.22 eV. Unless it is said below, a deep level stays put while those edges move, so its depth changes by that edge's shift.", "The level (+1/−1) takes more than one electron at once (negative U), and there the charge 0 lies 0.60 eV higher.", "At a charge of +1, it has 1 O at 0.97 Å. At a charge of −1, it has 1 O at 0.99 Å, and one O atom has moved 1.3 Å away from it.", "By these energies the crystal can't form from I₂ and O₂ at 1000 K and 1 bar (−1.06 eV for I and −1.10 eV for O), so the growth that needs the least of those gases is taken, whether or not it is the best. From H₂ gas at 1000 K and 1 bar, whatever else that would form, H⁺ costs −1.46 eV with the Fermi level at the valence-band top.", "At a charge of −1 at least one starting structure didn't settle, or rearranged the whole cell, and is left out.", "H is bonded at −1 as it is at +1, so it isn't a hydride there, and the two electrons are on the host.", "Steam and hydrogen's other gaseous compounds are counted only as solids at 0 K, so in a crystal that hydrogen reduces easily the true formation energy is higher. With the Fermi level less than 0.60 eV above the valence-band top, or less than 0.28 eV below the conduction-band bottom, its energy is below zero, so it would form until it had pushed the Fermi level back.", "The remaining notes are on the crystal's structure and ground state.", "The ground state's band edges weren't searched for again with spin–orbit coupling, so its gap with that may be too wide."], "on_the_method": {"known_error": "This sort of defect wasn't checked systematically, but donors' levels deeper than 0.1 eV were 0.4 eV from measured ones on average, and anion vacancies' 0.6 eV; formation energies were 0.5 eV off for Schottky and Frenkel pairs, nearly all in halides, and a like calculation of neutral oxygen vacancies was 0.8 eV off."}}, "run_times": {"this_property": ["Our DFT code, r²SCAN single point (48 atoms, 18 k-points): 40 s on 4 vCPUs (AMD EPYC).", "Our DFT code, HSE06 single point with band energies (48 atoms, 18 k-points, bands at 2 k-points): 9.1 min on 32 vCPUs (AMD EPYC).", "Our DFT code, r²SCAN single point with band energies (48 atoms, 24 k-points, bands at 4 k-points): 23 s on 16 vCPUs (AMD EPYC).", "Our DFT code, r²SCAN DFPT Γ-point phonons, permittivity and Born charges with their ground state (48 atoms, 24 k-points, further k-points of its own for the field's response): 8.5 min on 16 vCPUs (AMD EPYC).", "pydefect, finite-size charge corrections, 12 runs: 2 to 3 s each on 4 vCPUs, summing to 27 s.", "Its runs, timed or not, include those on the perfect crystal, and any on an element, but not those behind its hull of competing phases."]}}